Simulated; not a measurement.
{"material": "amorphous Ta₀.₉Sr₀.₁O₂.₃₅ on GaN", "family": "amorphous insulators on GaN and silicon carbide", "design": {"channel": "GaN", "host": "Ta", "guest": "Sr", "share": 0.1, "nitrogen": 0}, "what": "one periodic stack of amorphous Ta₀.₉Sr₀.₁O₂.₃₅ and GaN(0001), with two interfaces", "formula": "Ga120Sr3Ta28H18N120O82", "method": "Quenched from the melt with the learned potential PET-MAD, and partly relaxed in r²SCAN with the channel's inner planes held. The barriers use this stack's line-up, HSE06 edges for the channel, and dielectric-dependent PBE0 edges for the vibrating glass. The channel is two mirrored halves, whose backs are capped with hydrogen and face each other across a gap.", "check_against_measurements": {"summary": "Barriers for holes were compared with 18 photoemission values from three groups, mostly of simple oxides on GaN. A change of insulator within one group's values was 0.63 eV off, against 1.03 eV for predicting no change, but among the metal oxides alone it was hardly better than predicting no change. Barriers for electrons failed the same check (1.6 eV off, no better than no change), and oxynitrides, the interface's own dipole and the other properties are unchecked.", "properties": {"barrier for holes": {"bar": "missed, with an error in a change of 0.63 eV, where 0.5 was allowed and predicting no change gives 1.03", "least_change_taken_as_resolved": "0.65 eV"}}, "failed": {"barrier for electrons": "an error in a change of 1.63 eV, against a bar of 0.50 and 1.60 for predicting no change"}}, "known_limit": "Against 12 measured cases on GaN and SiC, ten of this method's conduction edges were within about 0.8 eV, as often high as low. MgO's was about 3 eV too low, and that of an oxide of Al and Ti 1.5 eV too high. So a change in the barrier for electrons between insulators was no better than predicting none.", "caveats": ["By our own rule, a cell is partly crystallised if its cations' strongest Bragg peak is over half a perfect crystal's. Glassy ones have 0.15 to 0.4 of it, and some lie between.", "The hybrid's gaps of these glasses can miss those of real films by about 2 eV either way. Silica's is 9.9 eV against a measured 8.9 (Afanas'ev and Stesmans, 2000), and MgO's barriers on GaN are 2.3 eV for holes and 0.1 for electrons, against a measured 1.2 and 2.8 (Supardan and colleagues, 2019)."], "against_photoemission": "This very pair wasn't compared. In the check's Ta₂O₅ on GaN, the insulator's conduction edge over the channel's valence edge is 0.78 eV above one group's measured value, and the barrier for holes is 0.44 eV above one group's measured value. This design may miss by another amount.", "quench_ps": 13.8, "partly_crystallised": false, "strongest_bragg_peak_of_the_cations": 0.219, "barriers_ev": {"electrons": 1.38, "holes": 1.199}, "r2scan_gap_at_one_k_point_ev": 2.431, "largest_force_left_ev_angstrom": 0.092, "structure_from_learned_potential": {"lattice_angstrom": [[9.567, 5.524, 0.0], [-9.567, 5.524, 0.0], [0.0, 0.0, 47.004]], "sites_fractional": [["Ga", 0.0002, 0.4984, 0.5982], ["Ga", 0.163, 0.8277, 0.5974], ["Ga", 0.9992, 0.0003, 0.6], ["Ga", 0.1578, 0.3234, 0.5949], ["Ga", 0.3333, 0.6658, 0.5965], ["Ga", 0.3325, 0.1642, 0.5958], ["Ga", 0.4992, 0.4989, 0.5981], ["Ga", 0.6647, 0.8387, 0.5978], ["Ga", 0.4969, 0.9988, 0.5968], ["Ga", 0.6649, 0.3322, 0.5955], ["Ga", 0.8348, 0.6687, 0.5957], ["Ga", 0.8318, 0.1701, 0.5954], ["N", 0.1657, 0.6623, 0.5834], ["N", 0.329, 0.9941, 0.5834], ["N", 0.165, 0.1601, 0.5829], ["N", 0.3297, 0.4939, 0.5844], ["N", 0.4976, 0.8335, 0.5829], ["N", 0.4989, 0.3351, 0.5828], ["N", 0.6647, 0.6692, 0.5847], ["N", 0.8349, 0.0024, 0.584], ["N", 0.6619, 0.1653, 0.5823], ["N", 0.834, 0.4992, 0.5836], ["N", 0.0001, 0.8347, 0.5836], ["N", 0.9971, 0.3352, 0.5818], ["Ga", 0.1663, 0.6658, 0.542], ["Ga", 0.3327, 0.9986, 0.5419], ["Ga", 0.1659, 0.1647, 0.5417], ["Ga", 0.3331, 0.4991, 0.5421], ["Ga", 0.5, 0.8337, 0.5417], ["Ga", 0.4997, 0.3339, 0.5416], ["Ga", 0.6661, 0.6672, 0.5423], ["Ga", 0.8344, 0.0003, 0.5423], ["Ga", 0.6658, 0.1663, 0.5413], ["Ga", 0.8342, 0.4997, 0.5418], ["Ga", 0.0007, 0.8344, 0.5421], ["Ga", 0.9994, 0.3342, 0.5411], ["N", 0.0, 0.5, 0.5281], ["N", 0.1667, 0.8333, 0.5281], ["N", 0.0, 0.0, 0.5281], ["N", 0.1667, 0.3333, 0.5281], ["N", 0.3333, 0.6667, 0.5281], ["N", 0.3333, 0.1667, 0.5281], ["N", 0.5, 0.5, 0.5281], ["N", 0.6667, 0.8333, 0.5281], ["N", 0.5, 0.0, 0.5281], ["N", 0.6667, 0.3333, 0.5281], ["N", 0.8333, 0.6667, 0.5281], ["N", 0.8333, 0.1667, 0.5281], ["Ga", 0.0, 0.5, 0.4864], ["Ga", 0.1667, 0.8333, 0.4864], ["Ga", 0.0, 0.0, 0.4864], ["Ga", 0.1667, 0.3333, 0.4864], ["Ga", 0.3333, 0.6667, 0.4864], ["Ga", 0.3333, 0.1667, 0.4864], ["Ga", 0.5, 0.5, 0.4864], ["Ga", 0.6667, 0.8333, 0.4864], ["Ga", 0.5, 0.0, 0.4864], ["Ga", 0.6667, 0.3333, 0.4864], ["Ga", 0.8333, 0.6667, 0.4864], ["Ga", 0.8333, 0.1667, 0.4864], ["N", 0.1667, 0.6667, 0.4728], ["N", 0.3333, 1.0, 0.4728], ["N", 0.1667, 0.1667, 0.4728], ["N", 0.3333, 0.5, 0.4728], ["N", 0.5, 0.8333, 0.4728], ["N", 0.5, 0.3333, 0.4728], ["N", 0.6667, 0.6667, 0.4728], ["N", 0.8333, 1.0, 0.4728], ["N", 0.6667, 0.1667, 0.4728], ["N", 0.8333, 0.5, 0.4728], ["N", 0.0, 0.8333, 0.4728], ["N", 1.0, 0.3333, 0.4728], ["Ga", 0.1667, 0.6667, 0.4312], ["Ga", 0.3333, 1.0, 0.4312], ["Ga", 0.1667, 0.1667, 0.4312], ["Ga", 0.3333, 0.5, 0.4312], ["Ga", 0.5, 0.8333, 0.4312], ["Ga", 0.5, 0.3333, 0.4312], ["Ga", 0.6667, 0.6667, 0.4312], ["Ga", 0.8333, 1.0, 0.4312], ["Ga", 0.6667, 0.1667, 0.4312], ["Ga", 0.8333, 0.5, 0.4312], ["Ga", 0.0, 0.8333, 0.4312], ["Ga", 1.0, 0.3333, 0.4312], ["N", 0.0, 0.5, 0.4175], ["N", 0.1667, 0.8333, 0.4175], ["N", 0.0, 0.0, 0.4175], ["N", 0.1667, 0.3333, 0.4175], ["N", 0.3333, 0.6667, 0.4175], ["N", 0.3333, 0.1667, 0.4175], ["N", 0.5, 0.5, 0.4175], ["N", 0.6667, 0.8333, 0.4175], ["N", 0.5, 0.0, 0.4175], ["N", 0.6667, 0.3333, 0.4175], ["N", 0.8333, 0.6667, 0.4175], ["N", 0.8333, 0.1667, 0.4175], ["Ga", 0.0, 0.5, 0.3759], ["Ga", 0.1667, 0.8333, 0.3759], ["Ga", 0.0, 0.0, 0.3759], ["Ga", 0.1667, 0.3333, 0.3759], ["Ga", 0.3333, 0.6667, 0.3759], ["Ga", 0.3333, 0.1667, 0.3759], ["Ga", 0.5, 0.5, 0.3759], ["Ga", 0.6667, 0.8333, 0.3759], ["Ga", 0.5, 0.0, 0.3759], ["Ga", 0.6667, 0.3333, 0.3759], ["Ga", 0.8333, 0.6667, 0.3759], ["Ga", 0.8333, 0.1667, 0.3759], ["N", 0.1667, 0.6667, 0.3623], ["N", 0.3333, 1.0, 0.3623], ["N", 0.1667, 0.1667, 0.3623], ["N", 0.3333, 0.5, 0.3623], ["N", 0.5, 0.8333, 0.3623], ["N", 0.5, 0.3333, 0.3623], ["N", 0.6667, 0.6667, 0.3623], ["N", 0.8333, 1.0, 0.3623], ["N", 0.6667, 0.1667, 0.3623], ["N", 0.8333, 0.5, 0.3623], ["N", 0.0, 0.8333, 0.3623], ["N", 1.0, 0.3333, 0.3623], ["H", 0.3333, 1.0, 0.3406], ["H", 0.1667, 0.1667, 0.3406], ["H", 0.3333, 0.5, 0.3406], ["H", 0.5, 0.8333, 0.3406], ["H", 0.6667, 0.6667, 0.3406], ["H", 0.6667, 0.1667, 0.3406], ["H", 0.8333, 0.5, 0.3406], ["H", 0.0, 0.8333, 0.3406], ["H", 1.0, 0.3333, 0.3406], ["Ga", 0.998, 0.4964, 0.0004], ["Ga", 0.1655, 0.8314, 0.0017], ["Ga", 0.0026, 0.0003, 0.0003], ["Ga", 0.1674, 0.3337, 0.0005], ["Ga", 0.3325, 0.6658, 0.9995], ["Ga", 0.3327, 0.1707, 0.9984], ["Ga", 0.5013, 0.5027, 0.9985], ["Ga", 0.6668, 0.8333, 0.9991], ["Ga", 0.4954, 0.9945, 0.0017], ["Ga", 0.6649, 0.3326, 0.0018], ["Ga", 0.8364, 0.6678, 0.9988], ["Ga", 0.8352, 0.1654, 0.0001], ["N", 0.1658, 0.6626, 0.014], ["N", 0.3322, 0.0028, 0.0132], ["N", 0.1669, 0.1672, 0.0144], ["N", 0.3348, 0.5014, 0.0131], ["N", 0.4992, 0.8306, 0.014], ["N", 0.4992, 0.3361, 0.0131], ["N", 0.6697, 0.6675, 0.0127], ["N", 0.8336, 0.9981, 0.0129], ["N", 0.6653, 0.1636, 0.0137], ["N", 0.8321, 0.4994, 0.0136], ["N", 1.0, 0.8332, 0.0138], ["N", 0.9993, 0.3316, 0.0137], ["Ga", 0.1669, 0.6657, 0.0554], ["Ga", 0.3332, 0.0012, 0.0551], ["Ga", 0.167, 0.1667, 0.0552], ["Ga", 0.3339, 0.5003, 0.0548], ["Ga", 0.5, 0.8325, 0.0553], ["Ga", 0.4992, 0.3338, 0.0549], ["Ga", 0.6673, 0.6666, 0.0545], ["Ga", 0.8334, 0.9995, 0.0549], ["Ga", 0.6668, 0.1662, 0.0553], ["Ga", 0.8335, 0.5005, 0.0552], ["Ga", 0.9996, 0.8333, 0.0553], ["Ga", 0.0001, 0.3331, 0.0552], ["N", 0.0, 0.5, 0.0689], ["N", 0.1667, 0.8333, 0.0689], ["N", 0.0, 0.0, 0.0689], ["N", 0.1667, 0.3333, 0.0689], ["N", 0.3333, 0.6667, 0.0689], ["N", 0.3333, 0.1667, 0.0689], ["N", 0.5, 0.5, 0.0689], ["N", 0.6667, 0.8333, 0.0689], ["N", 0.5, 0.0, 0.0689], ["N", 0.6667, 0.3333, 0.0689], ["N", 0.8333, 0.6667, 0.0689], ["N", 0.8333, 0.1667, 0.0689], ["Ga", 0.0, 0.5, 0.1105], ["Ga", 0.1667, 0.8333, 0.1105], ["Ga", 0.0, 0.0, 0.1105], ["Ga", 0.1667, 0.3333, 0.1105], ["Ga", 0.3333, 0.6667, 0.1105], ["Ga", 0.3333, 0.1667, 0.1105], ["Ga", 0.5, 0.5, 0.1105], ["Ga", 0.6667, 0.8333, 0.1105], ["Ga", 0.5, 0.0, 0.1105], ["Ga", 0.6667, 0.3333, 0.1105], ["Ga", 0.8333, 0.6667, 0.1105], ["Ga", 0.8333, 0.1667, 0.1105], ["N", 0.1667, 0.6667, 0.1241], ["N", 0.3333, 1.0, 0.1241], ["N", 0.1667, 0.1667, 0.1241], ["N", 0.3333, 0.5, 0.1241], ["N", 0.5, 0.8333, 0.1241], ["N", 0.5, 0.3333, 0.1241], ["N", 0.6667, 0.6667, 0.1241], ["N", 0.8333, 1.0, 0.1241], ["N", 0.6667, 0.1667, 0.1241], ["N", 0.8333, 0.5, 0.1241], ["N", 0.0, 0.8333, 0.1241], ["N", 1.0, 0.3333, 0.1241], ["Ga", 0.1667, 0.6667, 0.1658], ["Ga", 0.3333, 1.0, 0.1658], ["Ga", 0.1667, 0.1667, 0.1658], ["Ga", 0.3333, 0.5, 0.1658], ["Ga", 0.5, 0.8333, 0.1658], ["Ga", 0.5, 0.3333, 0.1658], ["Ga", 0.6667, 0.6667, 0.1658], ["Ga", 0.8333, 1.0, 0.1658], ["Ga", 0.6667, 0.1667, 0.1658], ["Ga", 0.8333, 0.5, 0.1658], ["Ga", 0.0, 0.8333, 0.1658], ["Ga", 1.0, 0.3333, 0.1658], ["N", 0.0, 0.5, 0.1794], ["N", 0.1667, 0.8333, 0.1794], ["N", 0.0, 0.0, 0.1794], ["N", 0.1667, 0.3333, 0.1794], ["N", 0.3333, 0.6667, 0.1794], ["N", 0.3333, 0.1667, 0.1794], ["N", 0.5, 0.5, 0.1794], ["N", 0.6667, 0.8333, 0.1794], ["N", 0.5, 0.0, 0.1794], ["N", 0.6667, 0.3333, 0.1794], ["N", 0.8333, 0.6667, 0.1794], ["N", 0.8333, 0.1667, 0.1794], ["Ga", 0.0, 0.5, 0.221], ["Ga", 0.1667, 0.8333, 0.221], ["Ga", 0.0, 0.0, 0.221], ["Ga", 0.1667, 0.3333, 0.221], ["Ga", 0.3333, 0.6667, 0.221], ["Ga", 0.3333, 0.1667, 0.221], ["Ga", 0.5, 0.5, 0.221], ["Ga", 0.6667, 0.8333, 0.221], ["Ga", 0.5, 0.0, 0.221], ["Ga", 0.6667, 0.3333, 0.221], ["Ga", 0.8333, 0.6667, 0.221], ["Ga", 0.8333, 0.1667, 0.221], ["N", 0.1667, 0.6667, 0.2346], ["N", 0.3333, 1.0, 0.2346], ["N", 0.1667, 0.1667, 0.2346], ["N", 0.3333, 0.5, 0.2346], ["N", 0.5, 0.8333, 0.2346], ["N", 0.5, 0.3333, 0.2346], ["N", 0.6667, 0.6667, 0.2346], ["N", 0.8333, 1.0, 0.2346], ["N", 0.6667, 0.1667, 0.2346], ["N", 0.8333, 0.5, 0.2346], ["N", 0.0, 0.8333, 0.2346], ["N", 1.0, 0.3333, 0.2346], ["H", 0.3333, 1.0, 0.2563], ["H", 0.1667, 0.1667, 0.2563], ["H", 0.3333, 0.5, 0.2563], ["H", 0.5, 0.8333, 0.2563], ["H", 0.6667, 0.6667, 0.2563], ["H", 0.6667, 0.1667, 0.2563], ["H", 0.8333, 0.5, 0.2563], ["H", 0.0, 0.8333, 0.2563], ["H", 1.0, 0.3333, 0.2563], ["O", 0.9072, 0.7528, 0.774], ["O", 0.8559, 0.8068, 0.8319], ["O", 0.9845, 0.5954, 0.7459], ["O", 0.6185, 0.6865, 0.9045], ["O", 0.9775, 0.484, 0.9612], ["O", 0.1937, 0.679, 0.7767], ["Ta", 0.9056, 0.1281, 0.8818], ["O", 0.5909, 0.9936, 0.7511], ["O", 0.0048, 0.4798, 0.6388], ["O", 0.5749, 0.472, 0.8691], ["O", 0.325, 0.1973, 0.9599], ["O", 0.5839, 0.328, 0.8235], ["Ta", 0.1537, 0.1753, 0.9414], ["O", 0.8797, 0.0919, 0.6684], ["O", 0.3585, 0.1609, 0.6339], ["Ta", 0.5358, 0.8976, 0.8717], ["Ta", 0.1604, 0.633, 0.736], ["O", 0.6392, 0.1575, 0.6792], ["Sr", 0.7664, 0.3863, 0.862], ["Ta", 0.4921, 0.171, 0.66], ["O", 0.746, 0.9311, 0.7827], ["O", 0.6296, 0.9821, 0.8353], ["O", 0.3104, 0.8337, 0.7328], ["Ta", 0.9603, 0.6045, 0.9367], ["O", 0.4956, 0.1872, 0.7425], ["Ta", 0.0777, 0.2649, 0.7263], ["O", 0.6359, 0.9384, 0.6961], ["O", 0.4924, 0.9854, 0.9612], ["Ta", 0.9967, 0.3135, 0.6565], ["O", 0.6435, 0.3416, 0.6352], ["O", 0.1734, 0.8032, 0.9636], ["O", 0.3419, 0.2757, 0.8008], ["O", 0.7168, 0.9897, 0.8894], ["Ta", 0.0277, 0.6812, 0.7889], ["O", 0.9038, 0.5272, 0.8073], ["Ta", 0.2984, 0.0449, 0.8848], ["O", 0.2487, 0.1593, 0.9068], ["O", 0.1389, 0.6886, 0.9151], ["Ta", 0.0362, 0.682, 0.6665], ["O", 0.2601, 0.1027, 0.8442], ["O", 0.1452, 0.7784, 0.6352], ["O", 0.3965, 0.4255, 0.6975], ["Ta", 0.4653, 0.5567, 0.8753], ["O", 0.026, 0.8317, 0.6824], ["Sr", 0.6829, 0.4027, 0.7781], ["O", 0.3604, 0.1146, 0.6913], ["Ta", 0.4238, 0.2755, 0.7159], ["O", 0.0814, 0.2321, 0.7668], ["O", 0.6337, 0.6086, 0.796], ["O", 0.8099, 0.2039, 0.6337], ["Ta", 0.1973, 0.1568, 0.7783], ["O", 0.4525, 0.8041, 0.9114], ["O", 0.5095, 0.5286, 0.959], ["O", 0.6556, 0.1867, 0.9094], ["O", 0.1658, 0.3254, 0.9616], ["O", 0.829, 0.5038, 0.9103], ["O", 0.4507, 0.6687, 0.6947], ["Ta", 0.7025, 0.508, 0.6599], ["O", 0.1094, 0.8983, 0.8756], ["O", 0.1, 0.8169, 0.8181], ["Ta", 0.6403, 0.0242, 0.7959], ["O", 0.8545, 0.5231, 0.6793], ["O", 0.906, 0.2755, 0.8661], ["O", 0.2009, 0.4347, 0.6649], ["O", 0.6603, 0.8856, 0.6352], ["O", 0.4671, 0.2184, 0.8753], ["Ta", 0.0565, 0.9419, 0.8399], ["Ta", 0.9786, 0.9815, 0.6783], ["O", 0.368, 0.4994, 0.9091], ["O", 0.6454, 0.3038, 0.9623], ["O", 0.3426, 0.4156, 0.8491], ["O", 0.3376, 0.9796, 0.9192], ["O", 0.9901, 0.3233, 0.6967], ["O", 0.1416, 0.6566, 0.6939], ["O", 0.3698, 0.6673, 0.6348], ["Ta", 0.3993, 0.9941, 0.7554], ["O", 0.9852, 0.9641, 0.6383], ["Sr", 0.5343, 0.3676, 0.9231], ["O", 0.4025, 0.9493, 0.8678], ["Ta", 0.3008, 0.8092, 0.9357], ["O", 0.5165, 0.0291, 0.6363], ["O", 0.4452, 0.9795, 0.7931], ["Ta", 0.7207, 0.9489, 0.7305], ["O", 0.6798, 0.6317, 0.6865], ["O", 0.6296, 0.7488, 0.7416], ["O", 0.1029, 0.1495, 0.6967], ["O", 0.8353, 0.6444, 0.6347], ["Ta", 0.4273, 0.3002, 0.8419], ["Ta", 0.3856, 0.5559, 0.662], ["O", 0.0781, 0.2492, 0.6297], ["O", 0.5108, 0.5099, 0.6391], ["Ta", 0.6537, 0.1514, 0.9464], ["Ta", 0.7794, 0.7791, 0.7954], ["O", 0.2625, 0.2414, 0.7373], ["O", 0.0187, 0.1783, 0.9138], ["O", 0.645, 0.8171, 0.9601], ["O", 0.8439, 0.9002, 0.707], ["O", 0.565, 0.3478, 0.6836], ["O", 0.5635, 0.4532, 0.7369], ["O", 0.3495, 0.684, 0.9592], ["O", 0.7376, 0.2068, 0.7925], ["O", 0.8698, 0.6722, 0.9601], ["Ta", 0.5575, 0.5985, 0.7159], ["Ta", 0.515, 0.6771, 0.9367], ["O", 0.9839, 0.0557, 0.8568], ["O", 0.061, 0.0308, 0.8028], ["O", 0.2423, 0.0151, 0.7641], ["O", 0.4771, 0.7188, 0.857], ["O", 0.8138, 0.1588, 0.9607], ["Ta", 0.6864, 0.0334, 0.6593], ["O", 0.8828, 0.1267, 0.7329], ["O", 0.0299, 0.0177, 0.9613], ["O", 0.1747, 0.4691, 0.7343]]}, "structure_after_r2scan": {"lattice_angstrom": [[9.567, 5.524, 0.0], [-9.567, 5.524, 0.0], [0.0, 0.0, 47.004]], "sites_fractional": [["Ga", 0.0033, 0.5006, 0.598], ["Ga", 0.1658, 0.8311, 0.5964], ["Ga", 0.0015, 0.0021, 0.5996], ["Ga", 0.1616, 0.3266, 0.5951], ["Ga", 0.3357, 0.669, 0.5965], ["Ga", 0.3351, 0.167, 0.5961], ["Ga", 0.5017, 0.5021, 0.5984], ["Ga", 0.6673, 0.8417, 0.5983], ["Ga", 0.4997, 0.0018, 0.5971], ["Ga", 0.6677, 0.3358, 0.5954], ["Ga", 0.8371, 0.6715, 0.595], ["Ga", 0.8342, 0.173, 0.5954], ["N", 0.168, 0.6647, 0.5832], ["N", 0.3325, 0.9978, 0.5833], ["N", 0.1675, 0.1628, 0.583], ["N", 0.3328, 0.4975, 0.5844], ["N", 0.5005, 0.8366, 0.5831], ["N", 0.5014, 0.3382, 0.583], ["N", 0.6668, 0.6722, 0.5846], ["N", 0.837, 0.0051, 0.5841], ["N", 0.6644, 0.1683, 0.5824], ["N", 0.8371, 0.5019, 0.5834], ["N", 0.0023, 0.8373, 0.5831], ["N", 0.0002, 0.3371, 0.5819], ["Ga", 0.1666, 0.6659, 0.5418], ["Ga", 0.3334, 0.9994, 0.5418], ["Ga", 0.1662, 0.1651, 0.5418], ["Ga", 0.3335, 0.4995, 0.5422], ["Ga", 0.5004, 0.8343, 0.5418], ["Ga", 0.5, 0.3343, 0.5417], ["Ga", 0.6661, 0.6677, 0.5423], ["Ga", 0.8344, 0.0005, 0.5424], ["Ga", 0.666, 0.1666, 0.5414], ["Ga", 0.8345, 0.5, 0.5418], ["Ga", 0.0009, 0.8349, 0.5418], ["Ga", 0.9998, 0.3343, 0.5411], ["N", 0.0, 0.5, 0.5281], ["N", 0.1667, 0.8333, 0.5281], ["N", 0.0, 0.0, 0.5281], ["N", 0.1667, 0.3333, 0.5281], ["N", 0.3333, 0.6667, 0.5281], ["N", 0.3333, 0.1667, 0.5281], ["N", 0.5, 0.5, 0.5281], ["N", 0.6667, 0.8333, 0.5281], ["N", 0.5, 0.0, 0.5281], ["N", 0.6667, 0.3333, 0.5281], ["N", 0.8333, 0.6667, 0.5281], ["N", 0.8333, 0.1667, 0.5281], ["Ga", 0.0, 0.5, 0.4864], ["Ga", 0.1667, 0.8333, 0.4864], ["Ga", 0.0, 0.0, 0.4864], ["Ga", 0.1667, 0.3333, 0.4864], ["Ga", 0.3333, 0.6667, 0.4864], ["Ga", 0.3333, 0.1667, 0.4864], ["Ga", 0.5, 0.5, 0.4864], ["Ga", 0.6667, 0.8333, 0.4864], ["Ga", 0.5, 0.0, 0.4864], ["Ga", 0.6667, 0.3333, 0.4864], ["Ga", 0.8333, 0.6667, 0.4864], ["Ga", 0.8333, 0.1667, 0.4864], ["N", 0.1667, 0.6667, 0.4728], ["N", 0.3333, 1.0, 0.4728], ["N", 0.1667, 0.1667, 0.4728], ["N", 0.3333, 0.5, 0.4728], ["N", 0.5, 0.8333, 0.4728], ["N", 0.5, 0.3333, 0.4728], ["N", 0.6667, 0.6667, 0.4728], ["N", 0.8333, 1.0, 0.4728], ["N", 0.6667, 0.1667, 0.4728], ["N", 0.8333, 0.5, 0.4728], ["N", 0.0, 0.8333, 0.4728], ["N", 1.0, 0.3333, 0.4728], ["Ga", 0.1667, 0.6667, 0.4312], ["Ga", 0.3333, 1.0, 0.4312], ["Ga", 0.1667, 0.1667, 0.4312], ["Ga", 0.3333, 0.5, 0.4312], ["Ga", 0.5, 0.8333, 0.4312], ["Ga", 0.5, 0.3333, 0.4312], ["Ga", 0.6667, 0.6667, 0.4312], ["Ga", 0.8333, 1.0, 0.4312], ["Ga", 0.6667, 0.1667, 0.4312], ["Ga", 0.8333, 0.5, 0.4312], ["Ga", 0.0, 0.8333, 0.4312], ["Ga", 1.0, 0.3333, 0.4312], ["N", 0.0, 0.5, 0.4175], ["N", 0.1667, 0.8333, 0.4175], ["N", 0.0, 0.0, 0.4175], ["N", 0.1667, 0.3333, 0.4175], ["N", 0.3333, 0.6667, 0.4175], ["N", 0.3333, 0.1667, 0.4175], ["N", 0.5, 0.5, 0.4175], ["N", 0.6667, 0.8333, 0.4175], ["N", 0.5, 0.0, 0.4175], ["N", 0.6667, 0.3333, 0.4175], ["N", 0.8333, 0.6667, 0.4175], ["N", 0.8333, 0.1667, 0.4175], ["Ga", 0.0, 0.5, 0.3759], ["Ga", 0.1667, 0.8333, 0.3759], ["Ga", 0.0, 0.0, 0.3759], ["Ga", 0.1667, 0.3333, 0.3759], ["Ga", 0.3333, 0.6667, 0.3759], ["Ga", 0.3333, 0.1667, 0.3759], ["Ga", 0.5, 0.5, 0.3759], ["Ga", 0.6667, 0.8333, 0.3759], ["Ga", 0.5, 0.0, 0.3759], ["Ga", 0.6667, 0.3333, 0.3759], ["Ga", 0.8333, 0.6667, 0.3759], ["Ga", 0.8333, 0.1667, 0.3759], ["N", 0.1667, 0.6667, 0.3623], ["N", 0.3333, 1.0, 0.3623], ["N", 0.1667, 0.1667, 0.3623], ["N", 0.3333, 0.5, 0.3623], ["N", 0.5, 0.8333, 0.3623], ["N", 0.5, 0.3333, 0.3623], ["N", 0.6667, 0.6667, 0.3623], ["N", 0.8333, 1.0, 0.3623], ["N", 0.6667, 0.1667, 0.3623], ["N", 0.8333, 0.5, 0.3623], ["N", 0.0, 0.8333, 0.3623], ["N", 1.0, 0.3333, 0.3623], ["H", 0.3333, 1.0, 0.3406], ["H", 0.1667, 0.1667, 0.3406], ["H", 0.3333, 0.5, 0.3406], ["H", 0.5, 0.8333, 0.3406], ["H", 0.6667, 0.6667, 0.3406], ["H", 0.6667, 0.1667, 0.3406], ["H", 0.8333, 0.5, 0.3406], ["H", 0.0, 0.8333, 0.3406], ["H", 1.0, 0.3333, 0.3406], ["Ga", 0.9974, 0.4959, 0.0007], ["Ga", 0.165, 0.8304, 0.0015], ["Ga", 0.0024, 0.9991, 0.0006], ["Ga", 0.1665, 0.3324, 0.0004], ["Ga", 0.3318, 0.6652, 0.9996], ["Ga", 0.332, 0.1701, 0.9986], ["Ga", 0.5009, 0.5028, 0.9989], ["Ga", 0.6663, 0.8326, 0.9993], ["Ga", 0.4945, 0.9936, 0.0018], ["Ga", 0.6642, 0.3314, 0.0016], ["Ga", 0.836, 0.667, 0.9992], ["Ga", 0.8345, 0.1646, 0.0003], ["N", 0.1656, 0.6621, 0.0141], ["N", 0.3314, 0.0019, 0.0133], ["N", 0.1666, 0.1666, 0.0146], ["N", 0.3337, 0.5004, 0.0131], ["N", 0.4987, 0.83, 0.0141], ["N", 0.4991, 0.3358, 0.0132], ["N", 0.6695, 0.6673, 0.0129], ["N", 0.8336, 0.9976, 0.013], ["N", 0.6646, 0.1629, 0.0139], ["N", 0.8312, 0.4981, 0.0138], ["N", 0.0, 0.8323, 0.014], ["N", 0.9989, 0.3309, 0.0138], ["Ga", 0.1669, 0.6658, 0.0554], ["Ga", 0.333, 0.0011, 0.0551], ["Ga", 0.1669, 0.1667, 0.0553], ["Ga", 0.3335, 0.5002, 0.0548], ["Ga", 0.4999, 0.8325, 0.0553], ["Ga", 0.4992, 0.3338, 0.0549], ["Ga", 0.6672, 0.6666, 0.0546], ["Ga", 0.8333, 0.9994, 0.0549], ["Ga", 0.6666, 0.1662, 0.0554], ["Ga", 0.8332, 0.5003, 0.0552], ["Ga", 0.9997, 0.8332, 0.0553], ["Ga", 0.0001, 0.333, 0.0552], ["N", 0.0, 0.5, 0.0689], ["N", 0.1667, 0.8333, 0.0689], ["N", 0.0, 0.0, 0.0689], ["N", 0.1667, 0.3333, 0.0689], ["N", 0.3333, 0.6667, 0.0689], ["N", 0.3333, 0.1667, 0.0689], ["N", 0.5, 0.5, 0.0689], ["N", 0.6667, 0.8333, 0.0689], ["N", 0.5, 0.0, 0.0689], ["N", 0.6667, 0.3333, 0.0689], ["N", 0.8333, 0.6667, 0.0689], ["N", 0.8333, 0.1667, 0.0689], ["Ga", 0.0, 0.5, 0.1105], ["Ga", 0.1667, 0.8333, 0.1105], ["Ga", 0.0, 0.0, 0.1105], ["Ga", 0.1667, 0.3333, 0.1105], ["Ga", 0.3333, 0.6667, 0.1105], ["Ga", 0.3333, 0.1667, 0.1105], ["Ga", 0.5, 0.5, 0.1105], ["Ga", 0.6667, 0.8333, 0.1105], ["Ga", 0.5, 0.0, 0.1105], ["Ga", 0.6667, 0.3333, 0.1105], ["Ga", 0.8333, 0.6667, 0.1105], ["Ga", 0.8333, 0.1667, 0.1105], ["N", 0.1667, 0.6667, 0.1241], ["N", 0.3333, 1.0, 0.1241], ["N", 0.1667, 0.1667, 0.1241], ["N", 0.3333, 0.5, 0.1241], ["N", 0.5, 0.8333, 0.1241], ["N", 0.5, 0.3333, 0.1241], ["N", 0.6667, 0.6667, 0.1241], ["N", 0.8333, 1.0, 0.1241], ["N", 0.6667, 0.1667, 0.1241], ["N", 0.8333, 0.5, 0.1241], ["N", 0.0, 0.8333, 0.1241], ["N", 1.0, 0.3333, 0.1241], ["Ga", 0.1667, 0.6667, 0.1658], ["Ga", 0.3333, 1.0, 0.1658], ["Ga", 0.1667, 0.1667, 0.1658], ["Ga", 0.3333, 0.5, 0.1658], ["Ga", 0.5, 0.8333, 0.1658], ["Ga", 0.5, 0.3333, 0.1658], ["Ga", 0.6667, 0.6667, 0.1658], ["Ga", 0.8333, 1.0, 0.1658], ["Ga", 0.6667, 0.1667, 0.1658], ["Ga", 0.8333, 0.5, 0.1658], ["Ga", 0.0, 0.8333, 0.1658], ["Ga", 1.0, 0.3333, 0.1658], ["N", 0.0, 0.5, 0.1794], ["N", 0.1667, 0.8333, 0.1794], ["N", 0.0, 0.0, 0.1794], ["N", 0.1667, 0.3333, 0.1794], ["N", 0.3333, 0.6667, 0.1794], ["N", 0.3333, 0.1667, 0.1794], ["N", 0.5, 0.5, 0.1794], ["N", 0.6667, 0.8333, 0.1794], ["N", 0.5, 0.0, 0.1794], ["N", 0.6667, 0.3333, 0.1794], ["N", 0.8333, 0.6667, 0.1794], ["N", 0.8333, 0.1667, 0.1794], ["Ga", 0.0, 0.5, 0.221], ["Ga", 0.1667, 0.8333, 0.221], ["Ga", 0.0, 0.0, 0.221], ["Ga", 0.1667, 0.3333, 0.221], ["Ga", 0.3333, 0.6667, 0.221], ["Ga", 0.3333, 0.1667, 0.221], ["Ga", 0.5, 0.5, 0.221], ["Ga", 0.6667, 0.8333, 0.221], ["Ga", 0.5, 0.0, 0.221], ["Ga", 0.6667, 0.3333, 0.221], ["Ga", 0.8333, 0.6667, 0.221], ["Ga", 0.8333, 0.1667, 0.221], ["N", 0.1667, 0.6667, 0.2346], ["N", 0.3333, 1.0, 0.2346], ["N", 0.1667, 0.1667, 0.2346], ["N", 0.3333, 0.5, 0.2346], ["N", 0.5, 0.8333, 0.2346], ["N", 0.5, 0.3333, 0.2346], ["N", 0.6667, 0.6667, 0.2346], ["N", 0.8333, 1.0, 0.2346], ["N", 0.6667, 0.1667, 0.2346], ["N", 0.8333, 0.5, 0.2346], ["N", 0.0, 0.8333, 0.2346], ["N", 1.0, 0.3333, 0.2346], ["H", 0.3333, 1.0, 0.2563], ["H", 0.1667, 0.1667, 0.2563], ["H", 0.3333, 0.5, 0.2563], ["H", 0.5, 0.8333, 0.2563], ["H", 0.6667, 0.6667, 0.2563], ["H", 0.6667, 0.1667, 0.2563], ["H", 0.8333, 0.5, 0.2563], ["H", 0.0, 0.8333, 0.2563], ["H", 1.0, 0.3333, 0.2563], ["O", 0.9174, 0.7715, 0.7699], ["O", 0.8628, 0.8165, 0.8278], ["O", 0.0182, 0.6356, 0.74], ["O", 0.6141, 0.6844, 0.9048], ["O", 0.9757, 0.4815, 0.9617], ["O", 0.2178, 0.7066, 0.7731], ["Ta", 0.9049, 0.1201, 0.8816], ["O", 0.6084, 0.0133, 0.7512], ["O", 0.0141, 0.4873, 0.6384], ["O", 0.5682, 0.4684, 0.8712], ["O", 0.3236, 0.1953, 0.9602], ["O", 0.5949, 0.3379, 0.826], ["Ta", 0.1501, 0.1696, 0.9414], ["O", 0.8903, 0.1035, 0.6687], ["O", 0.3648, 0.1676, 0.6341], ["Ta", 0.5364, 0.8972, 0.871], ["Ta", 0.1913, 0.6597, 0.7325], ["O", 0.6505, 0.1689, 0.6787], ["Sr", 0.7471, 0.3572, 0.8673], ["Ta", 0.5019, 0.1805, 0.6597], ["O", 0.7568, 0.947, 0.7828], ["O", 0.6272, 0.9852, 0.8354], ["O", 0.3391, 0.8587, 0.7288], ["Ta", 0.9578, 0.6013, 0.9373], ["O", 0.5103, 0.2046, 0.7429], ["Ta", 0.0979, 0.2845, 0.726], ["O", 0.6512, 0.954, 0.6971], ["O", 0.4891, 0.9837, 0.9615], ["Ta", 0.0081, 0.3237, 0.6568], ["O", 0.6521, 0.3512, 0.6351], ["O", 0.1703, 0.799, 0.9635], ["O", 0.3596, 0.2847, 0.8004], ["O", 0.716, 0.9808, 0.8891], ["Ta", 0.0441, 0.7025, 0.7829], ["O", 0.9229, 0.542, 0.7986], ["Ta", 0.2959, 0.0415, 0.884], ["O", 0.2475, 0.1566, 0.9069], ["O", 0.1351, 0.6818, 0.915], ["Ta", 0.0492, 0.6959, 0.6661], ["O", 0.2653, 0.1071, 0.8439], ["O", 0.1519, 0.7897, 0.6343], ["O", 0.4116, 0.4418, 0.6979], ["Ta", 0.4593, 0.5548, 0.8761], ["O", 0.0405, 0.8448, 0.6826], ["Sr", 0.683, 0.4079, 0.7795], ["O", 0.3755, 0.1267, 0.6919], ["Ta", 0.4394, 0.2913, 0.7155], ["O", 0.1081, 0.2621, 0.7668], ["O", 0.6415, 0.6131, 0.7943], ["O", 0.8198, 0.2111, 0.6337], ["Ta", 0.2131, 0.1736, 0.7775], ["O", 0.4515, 0.8039, 0.912], ["O", 0.5066, 0.5289, 0.9596], ["O", 0.6513, 0.1767, 0.909], ["O", 0.1617, 0.3194, 0.9616], ["O", 0.8213, 0.4939, 0.9125], ["O", 0.4647, 0.6837, 0.6951], ["Ta", 0.7147, 0.5195, 0.6598], ["O", 0.1101, 0.8972, 0.8733], ["O", 0.1072, 0.8274, 0.8149], ["Ta", 0.6495, 0.0378, 0.7959], ["O", 0.8675, 0.5361, 0.679], ["O", 0.9059, 0.2699, 0.8674], ["O", 0.212, 0.4454, 0.6667], ["O", 0.6672, 0.8912, 0.6358], ["O", 0.4683, 0.216, 0.8759], ["Ta", 0.0611, 0.9455, 0.8372], ["Ta", 0.9924, 0.9954, 0.6781], ["O", 0.3621, 0.4995, 0.9099], ["O", 0.6412, 0.2979, 0.9622], ["O", 0.3419, 0.415, 0.8491], ["O", 0.3303, 0.9751, 0.9192], ["O", 0.9989, 0.3342, 0.6971], ["O", 0.1679, 0.6752, 0.6904], ["O", 0.3722, 0.6735, 0.6348], ["Ta", 0.413, 0.0102, 0.754], ["O", 0.9938, 0.9736, 0.6381], ["Sr", 0.5219, 0.3616, 0.9243], ["O", 0.4007, 0.947, 0.8685], ["Ta", 0.2968, 0.8054, 0.935], ["O", 0.5237, 0.0359, 0.6365], ["O", 0.4565, 0.9962, 0.7921], ["Ta", 0.7393, 0.9665, 0.7313], ["O", 0.6932, 0.6444, 0.6862], ["O", 0.6527, 0.7652, 0.7426], ["O", 0.1162, 0.165, 0.6958], ["O", 0.8406, 0.6549, 0.6341], ["Ta", 0.4317, 0.3036, 0.8425], ["Ta", 0.3954, 0.5683, 0.6623], ["O", 0.0944, 0.2628, 0.6309], ["O", 0.516, 0.5179, 0.6392], ["Ta", 0.6506, 0.1462, 0.9464], ["Ta", 0.7832, 0.7859, 0.7915], ["O", 0.2748, 0.2534, 0.7362], ["O", 0.0119, 0.1662, 0.9144], ["O", 0.6445, 0.8174, 0.9604], ["O", 0.8586, 0.9144, 0.7067], ["O", 0.5757, 0.3591, 0.6831], ["O", 0.5787, 0.4683, 0.7364], ["O", 0.3473, 0.6822, 0.9595], ["O", 0.748, 0.2203, 0.7951], ["O", 0.8671, 0.6691, 0.9607], ["Ta", 0.5734, 0.6154, 0.7158], ["Ta", 0.5131, 0.6781, 0.937], ["O", 0.9863, 0.0549, 0.8559], ["O", 0.0763, 0.049, 0.8016], ["O", 0.2537, 0.0275, 0.7626], ["O", 0.4738, 0.7173, 0.8572], ["O", 0.8099, 0.1549, 0.9611], ["Ta", 0.6966, 0.0422, 0.6595], ["O", 0.9042, 0.1398, 0.7341], ["O", 0.0298, 0.0122, 0.9617], ["O", 0.1962, 0.4889, 0.7324]]}, "definitions": "The barrier for holes is the channel's valence edge less the insulator's, and that for electrons is the insulator's conduction edge less the channel's. By our own rule, the glass's valence edge passes over one filled level for every 20 anions, which in oxides usually puts it 0.2 to 0.7 eV under the highest, and with nitrogen can put it further. Its conduction edge passes over up to as many empty levels that are spread over fewer than ten atoms.", "run_times": ["r²SCAN and HSE06 on the channel's crystal (4 atoms): 11 s on 16 vCPUs (Intel Xeon).", "melt, quench and vibrations of the glass with PET-MAD, 6 runs (97 atoms): 2,061 to 2,220 s each on 4 vCPUs (AMD EPYC).", "r²SCAN relaxation of the glass in the DFT code, 6 runs (97 atoms): 237 to 556 s each on 16 vCPUs (AMD EPYC, Intel Xeon).", "levels of the glass in the DFT code, once with HSE06 and twice with dielectric-dependent PBE0, 6 runs (97 atoms): 220 to 418 s each on 16 vCPUs (AMD EPYC, Intel Xeon).", "melt and quench of the insulator on the channel with PET-MAD, 10 runs (281 atoms): 692 to 2,181 s each on 16 vCPUs (AMD EPYC, Intel Xeon).", "r²SCAN relaxation of the stack in the DFT code, 10 runs (371 atoms): 434 to 708 s each on 16 vCPUs (AMD EPYC, Intel Xeon)."]}